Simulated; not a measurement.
{"formula": "BaTeO3", "space_group": "P2_1", "property": "orbital make-up of the electronic states", "method": {"name": "r²SCAN, with Löwdin's projections of the states", "program": "our DFT code", "known_error": "In our tests on 61 crystals, our DFT code and VASP agreed within 0.05 eV on a centre and 1 point on a share nine times in ten, but another choice of orbitals often changes a share by 10 to 60% of itself, and typically moves a centre by 0.1 eV, or by 0.3 for an early metal's d and 0.7 for a metal's p."}, "notes": ["Our DFT code projects the states on free atoms' orbitals, made orthogonal by Löwdin's method, and our own script averages over energy, so counts and shares are approximate.", "A shell's centre is the mean energy of the middle 80% of its filled states, over all its element's atoms, and its marks are the means around their 10% and 90% points. Its count includes its share of the bonds, so a formally empty shell has one too.", "What a shell has below the lowest energy that is counted, as in the 2s bands of N, O and F, is left out, so its count can be short.", "Energies are from the valence-band top, and states are counted down to −12 eV, or −17 for Ba 5p and Te 5s. A shell may have gaps between its marks, so its centre is a mean and needn't be a level. Weight in a distant band can pull a mark far out, and the centre too.", "The shares of the highest filled and the lowest empty state are means over any states that are degenerate with them. Those within 0.3 eV can differ, since a flatter band nearby can outweigh that state.", "The rest of the states lies in shells that aren't named, such as most elements' outer s, or in no orbital, as between the atoms. Most metals' empty p shells aren't projected on, so their neighbours' counts and shares take in part of that weight.", "The empty d shell of Ba is projected on for the shares, and not for the counts.", "The d shell of Ba is wide enough to take in part of the neighbours' states, so its weight in the filled states can be too high.", "These states are calculated without spin–orbit coupling, which would split Ba 5p and Te 5p.", "The remaining notes are on the crystal's structure and ground state.", "The gap in r²SCAN is typically 20 to 30% too narrow, by our tests."], "values": {"filled_shells": {"Ba 5p": {"electrons_per_atom": 5.9, "centre_eV": -10.22, "lower_mark_eV": -10.5, "upper_mark_eV": -8.9}, "Te 5s": {"electrons_per_atom": 1.3, "centre_eV": -7.6, "lower_mark_eV": -9.6, "upper_mark_eV": -0.9}, "Te 5p": {"electrons_per_atom": 2.0, "centre_eV": -3.46, "lower_mark_eV": -4.9, "upper_mark_eV": -1.1}, "O 2p": {"electrons_per_atom": 5.1, "centre_eV": -1.7, "lower_mark_eV": -4.7, "upper_mark_eV": -0.4}}, "shares_within_0.3_eV_of_the_valence_band_top_percent": {"O 2p": 78, "Te 5p": 9, "Te 5s": 7, "Ba 5d": 3, "the rest": 4}, "shares_within_0.3_eV_of_the_conduction_band_bottom_percent": {"Te 5p": 43, "O 2p": 20, "Ba 5d": 10, "Te 5s": 1, "the rest": 26}, "shares_of_the_highest_filled_state_percent": {"O 2p": 77, "Te 5p": 11, "Te 5s": 8, "Ba 5d": 1, "the rest": 3}, "shares_of_the_lowest_empty_state_percent": {"Te 5p": 42, "O 2p": 20, "Ba 5d": 11, "Te 5s": 2, "the rest": 26}}, "structure": {"cell": {"a": 9.607, "b": 6.196, "c": 12.447, "beta": 108.26}, "sites": [["Ba", "2a", 0.0057, 0.0025, 0.3658], ["Ba", "2a", 0.0181, 0.5337, 0.1185], ["Ba", "2a", 0.3044, 0.5, 0.4511], ["Te", "2a", 0.219, 0.0044, 0.6649], ["Te", "2a", 0.2793, 0.5933, 0.957], ["Te", "2a", 0.3268, 0.0354, 0.2577], ["O", "2a", 0.0355, 0.057, 0.6819], ["O", "2a", 0.1563, 0.3624, 0.9583], ["O", "2a", 0.1706, 0.7772, 0.5611], ["O", "2a", 0.1821, 0.2382, 0.2559], ["O", "2a", 0.1906, 0.7906, 0.0279], ["O", "2a", 0.1945, 0.2275, 0.5573], ["O", "2a", 0.1995, 0.6849, 0.8078], ["O", "2a", 0.228, 0.7968, 0.2902], ["O", "2a", 0.447, 0.1061, 0.4032]], "relaxed_in": "r²SCAN", "starting_structure": "a calculated one from the Alexandria database"}, "ground_state": {"method": "r²SCAN", "program": "our DFT code", "energy_above_hull_meV_per_atom": 21, "magnetic_order": "none"}, "notes_on_the_results": {"notes": ["The highest energy at which Ba 5p holds most of the states is −9.90 eV, and the next band begins 1.15 eV above that.", "The remaining notes are on the crystal's structure and ground state.", "The crystal lies 21 meV per atom above another structure of this formula, a measured one (COD 1524714) in space group P2_1/m."]}, "run_times": {"this_property": ["Our DFT code, r²SCAN single point with density of states, 2 runs (30 atoms, 36 k-points, 270-point k-mesh for the density of states): 3.0 to 3.5 min each on 16 vCPUs (AMD EPYC).", "Of these, the runs added for the analysis of the shells (methods run: r²SCAN) used 56 vCPU-minutes.", "Of these, the runs added for the analysis of the band edges (methods run: r²SCAN) used 48 vCPU-minutes.", "A calculation may also rest on runs that weren't added for it."]}}